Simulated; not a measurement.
{"material": "amorphous SiO₂/largely crystalline HfO₂ with an oxide layer of 50% Ac and 50% Ge", "family": "dipole layers between amorphous silica and largely crystalline hafnia", "design": {"dopant": "Ge", "codopant": "Ac", "share": 50}, "added_cations_1e14_per_cm2": {"Ac": 3.63, "Ge": 3.63}, "method": "Learned potentials made this structure. NEP89 quenched the two films, and PET-MAD relaxed them, and then, with every mass set to 25 u, melted the middle of the stack at 5000 K, held it at 3200 K for 4.5 ps, cooled it to 1400 K in 9 ps and then to 100 K, and relaxed it. r²SCAN at 500 eV (PAW, Γ point, dipole correction) then relaxed it for up to 12 steps, towards 0.12 eV/Å. Atoms tagged 0 stayed where the potentials put them, and those tagged 2 moved as one body. The undoped stacks' and crystalline oxides' values were calculated beforehand in the DFT code, with the same PAW files. A threshold shift is the vacuum step of a blank, which is the same stack with a layer of HfO₂, less this stack's.", "check_against_measurements": "This method missed its check: for six elements, differences between mean shifts were 0.32 V off, where 0.25 was allowed and predicting no change gives 0.44. That supports a large change's direction, and not its size. The other quantities are unchecked. No measured shift was compared for Ac. No measured shift was compared for Ge.", "limits": "There is no silicon channel, gate metal or fixed charge, and the layer was put at the interface by hand. The potentials have no explicit long-range electrostatics. PET-MAD's energies favour large dipoles more than r²SCAN's do, so it probably exaggerates differences between layers. The slab's free faces can set its gap. The melt's height is fixed by an assumed volume for each oxide, which the added thickness mostly repeats.", "note": "This is one small glass. Its step scatters from glass to glass by 0.6 to 1.2 V, depending on the layer, so only the mean of many is a prediction. A state's shares are as the DFT code divides it among the atoms, and another division would give other shares.", "zero_of_the_shifts": "The blank only adds HfO₂ to HfO₂, which should shift nothing, yet its vacuum step lies 0.26 ± 0.05 V from that of the stack with no layer, for an unknown cause. So the zero of these shifts is unsure by about that much, and those from the blank were mostly more negative than the measured ones.", "threshold_shift_of_all_cells_V": {"mean": -0.442, "standard_error": 0.082, "cells": 124, "mean_from_the_stack_with_no_layer": -0.177}, "r2SCAN": {"vacuum_step_hafnia_less_silica_eV": -2.843, "slab_gap_eV": 3.309, "highest_filled_state_shares": {"O": 0.94, "Si": 0.03, "Hf": 0.0, "Ac": 0.03, "Ge": 0.0}, "lowest_empty_state_shares": {"O": 0.39, "Si": 0.0, "Hf": 0.61, "Ac": 0.0, "Ge": 0.0}, "threshold_shift_V": 1.548, "largest_force_left_eV_per_angstrom": 0.069, "dopants": {"Ac": {"effective_coordination_number": 4.89, "oxygen_bond_angstrom": 2.486, "share_of_its_oxygens_on_Si": 0.47, "share_of_its_oxygens_on_Hf": 0.33}, "Ge": {"effective_coordination_number": 3.9, "oxygen_bond_angstrom": 1.757, "share_of_its_oxygens_on_Si": 0.23, "share_of_its_oxygens_on_Hf": 0.46}}, "Si_O_Si_bridges": 43, "oxygens_on_one_Si": 10, "O_O_bonds": 0}, "structure_from_the_learned_potentials": {"cell_angstrom": [10.5, 10.5, 30.0], "elements": "O O Si O O O O Si O O O Si O O O Si O Si Si O O O O O O O Si O Si Si O O O Si O O Si O Si O Si O O O O Si O O Si O Si O O O O Si O O Si O O Si Si O O Si Si O Si Si O O O O Hf O O O O O O O O O Hf Hf O Hf Hf O O Hf O Hf O O O Hf O Hf Hf O O O O O O Hf Hf O O O Hf Hf O O Hf O Hf O O Hf O O O Hf O O O O Hf Hf O Hf O O O Hf O O O O Hf Hf Ac O Ge O O O O O O Ge O Ac O O Ge O Ac O O Ac Ge O", "tags": "1000100110000110010010110010011010101111100110011111001110000100111100112212111222122212111221121121212122212211121212112222122111122211211121211111111111111111111111", "positions_angstrom": [[6.444, 8.61, 10.157], [10.329, 9.98, 5.717], [3.38, 1.358, 6.42], [6.757, 5.049, 8.614], [0.806, 9.385, 10.186], [6.169, 8.656, 5.916], [4.841, 9.188, 8.099], [4.172, 10.302, 11.284], [10.072, 8.514, 16.692], [3.032, 5.545, 5.492], [8.821, 7.913, 5.793], [7.364, 7.682, 6.46], [7.902, 3.769, 6.645], [8.912, 7.621, 10.346], [2.587, 2.659, 10.425], [0.332, 0.782, 6.535], [10.494, 8.426, 7.825], [3.806, 2.248, 9.479], [10.331, 9.633, 8.914], [9.469, 2.91, 8.641], [8.868, 5.048, 10.298], [4.723, 3.605, 9.241], [4.807, 6.572, 9.335], [4.563, 1.016, 10.28], [10.488, 4.592, 6.937], [1.016, 7.548, 5.526], [9.864, 3.824, 9.926], [3.54, 8.05, 6.154], [9.413, 3.357, 7.08], [10.004, 7.147, 15.782], [5.777, 7.814, 15.783], [0.295, 0.471, 8.139], [9.711, 2.871, 11.256], [10.304, 8.426, 6.195], [10.214, 6.238, 12.201], [1.853, 0.997, 6.099], [1.312, 9.426, 11.743], [1.733, 7.911, 12.275], [6.043, 1.218, 13.078], [7.572, 6.422, 12.205], [8.735, 2.674, 12.606], [9.912, 2.078, 6.213], [6.963, 6.157, 6.156], [7.733, 3.954, 12.817], [0.766, 4.577, 9.424], [3.625, 4.202, 6.258], [1.872, 6.428, 7.657], [2.652, 10.441, 11.918], [7.885, 8.493, 9.467], [4.013, 8.859, 10.542], [5.457, 5.033, 9.601], [0.191, 10.04, 12.683], [3.558, 1.579, 8.027], [3.666, 2.724, 5.568], [4.974, 2.399, 12.899], [5.018, 8.222, 9.448], [5.315, 10.371, 12.457], [4.324, 0.111, 5.953], [2.386, 6.914, 6.173], [5.187, 4.408, 6.625], [7.48, 7.823, 8.059], [0.993, 6.694, 13.09], [4.714, 9.126, 6.498], [2.556, 3.998, 7.481], [1.812, 5.341, 13.46], [8.909, 6.327, 11.288], [6.659, 5.122, 12.522], [6.119, 0.897, 14.726], [6.7, 4.818, 7.002], [1.29, 4.928, 7.893], [0.411, 7.421, 14.461], [8.747, 9.841, 9.255], [6.418, 5.836, 24.444], [1.168, 8.59, 22.684], [3.134, 3.507, 19.224], [1.16, 5.862, 22.492], [3.125, 8.944, 16.8], [10.204, 2.947, 17.215], [10.159, 1.952, 20.16], [4.672, 8.592, 22.672], [4.67, 0.617, 22.487], [6.418, 0.586, 24.44], [7.561, 7.52, 17.971], [2.916, 5.837, 24.438], [9.921, 9.71, 22.981], [8.166, 1.873, 24.076], [1.229, 4.497, 18.96], [8.167, 7.122, 24.074], [1.144, 0.659, 20.436], [2.854, 9.911, 20.839], [2.725, 2.614, 17.538], [4.668, 1.874, 24.07], [4.667, 3.34, 22.681], [4.504, 0.807, 20.445], [9.869, 4.804, 20.802], [9.918, 8.274, 24.508], [4.649, 4.839, 18.757], [8.365, 0.747, 20.374], [6.416, 8.277, 24.496], [4.754, 6.149, 20.344], [4.668, 7.127, 24.065], [8.319, 9.837, 18.944], [6.416, 3.027, 24.505], [7.829, 2.382, 19.339], [1.164, 3.338, 22.681], [9.915, 5.833, 24.444], [8.174, 8.587, 22.683], [10.066, 8.671, 18.668], [9.913, 4.456, 22.974], [9.914, 3.025, 24.501], [6.391, 4.771, 20.777], [5.033, 2.429, 19.451], [8.068, 6.075, 20.374], [2.914, 4.458, 22.974], [6.333, 5.218, 16.533], [2.921, 8.276, 24.495], [2.855, 8.692, 19.038], [9.921, 0.584, 24.453], [9.734, 3.543, 18.944], [6.426, 7.405, 20.352], [2.915, 3.026, 24.501], [2.921, 9.709, 22.97], [8.173, 0.611, 22.496], [4.669, 5.862, 22.488], [9.69, 7.25, 20.073], [1.166, 1.873, 24.073], [2.922, 0.585, 24.438], [2.722, 1.947, 20.443], [8.705, 0.684, 16.124], [4.484, 10.036, 18.953], [6.421, 3.661, 18.514], [6.418, 4.458, 22.975], [8.164, 3.333, 22.681], [1.165, 7.124, 24.072], [9.982, 9.956, 20.863], [10.458, 5.86, 16.581], [8.165, 5.861, 22.492], [1.155, 6.04, 20.297], [1.27, 7.417, 18.744], [2.951, 4.789, 20.862], [1.163, 0.615, 22.492], [3.675, 6.109, 15.945], [6.424, 9.709, 22.97], [6.386, 9.041, 18.835], [0.047, 0.393, 14.783], [2.054, 1.755, 14.756], [7.07, 0.945, 16.264], [4.656, 7.549, 18.397], [6.432, 10.344, 20.663], [3.028, 7.248, 20.473], [1.175, 10.002, 18.76], [5.731, 4.906, 11.2], [8.12, 4.863, 18.722], [4.973, 4.994, 15.331], [6.221, 10.214, 17.181], [1.344, 4.102, 15.98], [5.662, 5.409, 13.782], [6.338, 2.444, 16.923], [7.128, 6.853, 16.417], [8.428, 6.952, 15.296], [3.91, 1.182, 16.11], [4.024, 3.58, 15.288], [7.592, 1.454, 12.555], [2.728, 3.073, 12.659], [4.242, 7.632, 16.615], [9.785, 2.458, 13.798]]}, "structure_after_r2SCAN": {"cell_angstrom": [10.5, 10.5, 30.0], "elements": "O O Si O O O O Si O O O Si O O O Si O Si Si O O O O O O O Si O Si Si O O O Si O O Si O Si O Si O O O O Si O O Si O Si O O O O Si O O Si O O Si Si O O Si Si O Si Si O O O O Hf O O O O O O O O O Hf Hf O Hf Hf O O Hf O Hf O O O Hf O Hf Hf O O O O O O Hf Hf O O O Hf Hf O O Hf O Hf O O Hf O O O Hf O O O O Hf Hf O Hf O O O Hf O O O O Hf Hf Ac O Ge O O O O O O Ge O Ac O O Ge O Ac O O Ac Ge O", "tags": "1000100110000110010010110010011010101111100110011111001110000100111100112212111222122212111221121121212122212211121212112222122111122211211121211111111111111111111111", "positions_angstrom": [[6.46, 8.624, 10.151], [10.329, 9.98, 5.717], [3.38, 1.358, 6.42], [6.757, 5.049, 8.614], [0.854, 9.388, 10.137], [6.169, 8.656, 5.916], [4.841, 9.188, 8.099], [4.188, 10.336, 11.269], [9.942, 8.704, 16.488], [3.032, 5.545, 5.492], [8.821, 7.913, 5.793], [7.364, 7.682, 6.46], [7.902, 3.769, 6.645], [8.961, 7.653, 10.271], [2.519, 2.674, 10.32], [0.332, 0.782, 6.535], [10.494, 8.426, 7.825], [3.786, 2.266, 9.454], [10.331, 9.633, 8.914], [9.469, 2.91, 8.641], [8.838, 5.069, 10.234], [4.723, 3.605, 9.241], [4.814, 6.587, 9.325], [4.553, 1.071, 10.289], [10.488, 4.592, 6.937], [1.016, 7.548, 5.526], [9.859, 3.852, 9.906], [3.54, 8.05, 6.154], [9.413, 3.357, 7.08], [9.881, 7.271, 15.677], [5.721, 8.212, 15.687], [0.295, 0.471, 8.139], [9.725, 2.962, 11.278], [10.304, 8.426, 6.195], [10.209, 6.252, 12.12], [1.853, 0.997, 6.099], [1.325, 9.478, 11.689], [1.729, 7.969, 12.235], [6.078, 1.29, 13.002], [7.574, 6.502, 12.101], [8.727, 2.79, 12.605], [9.912, 2.078, 6.213], [6.963, 6.157, 6.156], [7.72, 4.068, 12.843], [0.756, 4.613, 9.421], [3.625, 4.202, 6.258], [1.872, 6.428, 7.657], [2.669, 10.462, 11.899], [7.892, 8.523, 9.444], [4.039, 8.886, 10.544], [5.45, 5.04, 9.578], [0.156, 10.093, 12.57], [3.558, 1.579, 8.027], [3.666, 2.724, 5.568], [4.986, 2.457, 12.914], [5.032, 8.235, 9.447], [5.367, 10.424, 12.405], [4.324, 0.111, 5.953], [2.386, 6.914, 6.173], [5.187, 4.408, 6.625], [7.48, 7.823, 8.059], [0.954, 6.774, 13.015], [4.714, 9.126, 6.498], [2.556, 3.998, 7.481], [1.771, 5.442, 13.413], [8.913, 6.359, 11.201], [6.656, 5.227, 12.469], [6.214, 0.987, 14.628], [6.7, 4.818, 7.002], [1.29, 4.928, 7.893], [0.299, 7.496, 14.357], [8.748, 9.875, 9.244], [6.229, 6.411, 24.184], [0.979, 9.165, 22.424], [2.92, 3.972, 18.918], [0.97, 6.437, 22.232], [2.983, 9.311, 16.578], [9.946, 3.164, 17.119], [9.954, 2.452, 19.968], [4.483, 9.167, 22.412], [4.481, 1.192, 22.227], [6.229, 1.161, 24.18], [7.418, 7.865, 17.893], [2.726, 6.412, 24.178], [9.731, 10.285, 22.721], [7.977, 2.448, 23.817], [1.028, 4.914, 18.801], [7.978, 7.697, 23.814], [0.954, 1.171, 20.15], [2.644, 10.424, 20.586], [2.491, 2.978, 17.323], [4.479, 2.45, 23.811], [4.477, 3.916, 22.422], [4.307, 1.292, 20.167], [9.66, 5.334, 20.579], [9.728, 8.85, 24.249], [4.468, 5.27, 18.512], [8.186, 1.234, 20.125], [6.226, 8.852, 24.236], [4.546, 6.61, 20.068], [4.478, 7.702, 23.806], [8.134, 10.238, 18.794], [6.226, 3.602, 24.245], [7.625, 2.861, 19.148], [0.974, 3.913, 22.421], [9.726, 6.408, 24.184], [7.985, 9.162, 22.424], [9.868, 9.113, 18.417], [9.724, 5.032, 22.714], [9.725, 3.6, 24.242], [6.21, 5.285, 20.55], [4.833, 2.838, 19.082], [7.856, 6.592, 20.061], [2.725, 5.033, 22.714], [6.141, 5.557, 16.407], [2.732, 8.852, 24.235], [2.657, 9.15, 18.782], [9.732, 1.16, 24.193], [9.553, 4.029, 18.713], [6.212, 7.897, 20.195], [2.726, 3.601, 24.241], [2.732, 10.284, 22.71], [7.984, 1.186, 22.236], [4.48, 6.437, 22.228], [9.52, 7.748, 19.867], [0.977, 2.448, 23.813], [2.733, 1.16, 24.178], [2.544, 2.448, 20.195], [8.731, 0.802, 16.159], [4.284, 10.474, 18.724], [6.258, 4.07, 18.2], [6.229, 5.033, 22.716], [7.975, 3.909, 22.421], [0.976, 7.699, 23.813], [9.823, 10.476, 20.636], [10.288, 6.001, 16.524], [7.976, 6.436, 22.232], [0.958, 6.513, 20.048], [1.078, 7.868, 18.522], [2.789, 5.297, 20.609], [0.974, 1.19, 22.232], [3.577, 6.531, 15.682], [6.235, 10.285, 22.71], [6.202, 9.475, 18.679], [0.049, 0.381, 14.694], [2.017, 1.847, 14.607], [7.118, 1.239, 16.135], [4.49, 7.962, 18.206], [6.23, 10.843, 20.447], [2.848, 7.758, 20.242], [0.965, 10.46, 18.499], [5.73, 4.914, 11.174], [7.917, 5.312, 18.465], [4.799, 5.33, 15.152], [6.11, 10.638, 17.076], [0.961, 4.1, 15.579], [5.646, 5.644, 13.674], [6.378, 2.798, 16.658], [6.995, 7.164, 16.325], [8.295, 7.129, 15.204], [3.926, 1.528, 15.964], [3.874, 3.909, 15.137], [7.612, 1.565, 12.462], [2.757, 3.176, 12.538], [4.129, 8.015, 16.407], [9.742, 2.614, 13.844]]}, "run_times": ["melt and quench of 2 cells with the learned potential PET-MAD, 64 runs (166 atoms): 2,563 to 6,130 s each on 4 vCPUs (AMD EPYC, Intel Xeon).", "r²SCAN relaxation, 128 runs (166 atoms): 280 to 3,673 s each on 16 vCPUs (AMD EPYC, Intel Xeon).", "HSE06 single point, 4 runs (166 atoms): 729 to 1,142 s each on 16 vCPUs (AMD EPYC)."]}